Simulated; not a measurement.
{"formula": "SrBePaN3", "space_group": "P2_1/m", "property": "refractive index and optical absorption", "method": {"name": "r²SCAN by independent particles, moved to HSE06's gap, without excitons, local fields, phonons or spin–orbit coupling", "program": "dft", "known_error": "In our tests on 54 crystals with direct gaps over 1.2 eV, it missed the refractive index measured below the gap by 3% on average, while Abbe numbers were about a quarter too high, and absorption near the edge was often only half the measured."}, "notes": ["If p, d or f levels of Pa form a band edge, spin–orbit coupling mixes them, which can brighten a weak or forbidden transition, though not one that parity forbids, and can shrink the spread between polarisations. r²SCAN misplaces the f levels of Pa, so the transitions from or to them are unreliable.", "The onsets share the error of HSE06's gap. In our three tests on gaps that end in an empty f level, HSE06 without spin–orbit coupling lay 0 to 1.1 eV above the measured optical gap.", "Coordinates of k are in the reciprocal axes of the conventional cell.", "The remaining notes are on the crystal's structure and ground state.", "Few compounds of Pa have been made, so a missing competing phase is likelier than usual.", "The gap in r²SCAN is typically 20 to 30% too narrow, by our tests.", "With spin–orbit coupling a gap in r²SCAN is usually too narrow, so it needn't be nearer the real one than the gap without."], "structure": {"cell": {"a": 7.098, "b": 3.468, "c": 7.391, "beta": 102.24}, "sites": [["Sr", "2e", 0.226, 0.25, 0.1798], ["Be", "2e", 0.5986, 0.25, 0.0671], ["Pa", "2e", 0.1821, 0.25, 0.6645], ["N", "2e", 0.4808, 0.25, 0.847], ["N", "2e", 0.8415, 0.25, 0.1386], ["N", "2e", 0.853, 0.25, 0.5498]], "relaxed_in": "r²SCAN", "starting_structure": "a calculated one from the Alexandria database"}, "values": {"refractive_index_at_long_wavelengths": 2.41, "electronic_permittivity": 5.8, "refractive_index_at_589_nm": 2.53, "refractive_index_at_589_nm_by_polarisation": {"at 38° from a": 2.33, "at 50° from c": 2.62, "along b": 2.64}, "birefringence_at_long_wavelengths": 0.259, "birefringence_at_589_nm": 0.302, "abbe_number": 14, "onset_of_direct_absorption_at_1_per_μm_eV": 3.38, "onset_above_band_gap_eV": 0.27, "onset_of_direct_absorption_at_10_per_μm_eV": 3.61, "direct_absorption_at_589_nm_per_μm": 0, "efficiency_of_an_ideal_solar_cell_0.5_μm_thick_by_direct_absorption_percent": 1.6}, "ground_state": {"method": "r²SCAN", "program": "dft", "energy_above_hull_meV_per_atom": 46, "magnetic_order": "none"}, "notes_on_the_results": {"notes": ["Every transition is moved up by 0.85 eV, which makes the least direct gap 3.38 eV, as in HSE06. The band gap in HSE06 is 3.11 eV, and without phonons nothing is absorbed between the two.", "The transition across r²SCAN's least direct gap, at a point near k = (0.17, 0.01, −0.31), is weak: its Kane energy 2|p|²/m is 0.12 eV, as a mean over polarisations. No transition at that point up to 3.0 eV higher has a mean Kane energy of 1 eV.", "Some polarisation reaches 1 per μm at 3.38 eV, and at 3.53 eV all of them do, a spread of 0.14 eV. The first polarisation lies at 43° from c and the last along b, 90° apart.", "Up to 10 eV, the mean ε₂, smoothed by 0.1 eV, has peaks of 6.5 at 5.3 eV and 5.7 at 9.1 eV.", "Sunlight (AM1.5G) offers 1.3 mA/cm² above the band gap of 3.11 eV, of which a film 500 nm thick on a mirror, with no reflection at its front, absorbs 0.6 by direct transitions. With only the radiative loss of a perfect absorber with that gap, a film's efficiency would be 1.6%.", "Spin–orbit coupling, which is left out, narrows the band gap by 0.14 eV, but hardly changes the least direct one."]}, "run_times": {"this_property": ["HSE06 single point with band energies (12 atoms, 48 k-points, bands at 10 k-points): 2.4 min on 16 vCPUs (Intel Xeon).", "r²SCAN single point with independent-particle optics (12 atoms, 90 k-points, 45-point k-mesh for the optics, 112 bands, k·p interpolation between the k-points): 75 s on 4 vCPUs (Intel Xeon).", "r²SCAN single point with independent-particle optics (12 atoms, 90 k-points, 1 k-point for the optics, 54 empty bands): 29 s on 4 vCPUs (Intel Xeon).", "Together these used 46 vCPU-minutes."]}}